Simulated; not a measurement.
{"formula": "Gd3CdAlS7", "space_group": "P6_3", "property": "piezoelectric response", "method": {"name": "r²SCAN, from the Berry phases and stresses of strained cells, the Born charges and the vibrations at Γ, at 0 K, with those charges from Berry phases, and with the electronic permittivity in HSE06, in its magnetic order and averaged over that order's domains", "program": "dft", "known_error": "In our tests of r²SCAN on three crystals like wurtzite, d₃₃ was 2 to 20% from the measured one, and a soft crystal's coefficients, or those whose electrons' and atoms' parts largely cancel, can be much further off; none of those tests was on a magnet."}, "notes": ["Perturbation theory here doesn't take r²SCAN with spin, so the electronic permittivity, on which k² and g rest in part, is HSE06's. In our tests HSE06's electronic permittivity was 5% below the measured one in MnO, and 7 to 25% below PBEsol+U's in four oxides.", "The coefficients are the independent ones of one structural domain, in Voigt's notation, with x along a and y in the plane of a and b. e is for a held strain, and d for a free crystal. Both change sign in the inverted crystal.", "The remaining notes are on the crystal's structure and ground state.", "The gap in r²SCAN is typically 20 to 30% too narrow, by our tests.", "r²SCAN can choose the wrong magnetic order, or give one to a crystal that really has none."], "caution": "The crystal's structure or ground state is in some doubt; see the notes after the results.", "values": {"largest_longitudinal_e_C_per_m2": 1.04, "largest_longitudinal_d_pC_per_N": 13.6, "largest_shear_d_pC_per_N": 12.9, "size_of_hydrostatic_d_pC_per_N": 8.0, "largest_longitudinal_g_mV_m_per_N": 83.4, "largest_thickness_coupling_k2_percent": 7.1, "largest_shear_thickness_coupling_k2_percent": 3.0, "largest_clamped_film_e31f_C_per_m2": 0.45, "largest_harvesting_figure_GPa": 1.4, "e_C_per_m2": {"e14": 0.07, "e15": 0.05, "e31": -0.21, "e33": -1.04}, "d_pC_per_N": {"d14": 1.8, "d15": 1.3, "d31": 2.8, "d33": -13.6}, "elastic_constants_GPa": {"C11": 101, "C12": 32.5, "C13": 42.9, "C33": 94.2, "C44": 38.0}}, "structure": {"cell": {"a": 9.806, "c": 6.263}, "sites": [["Gd", "6c", 0.1525, 0.3818, 0], ["Cd", "2a", 0, 0, 0.316], ["Al", "2b", "1/3", "2/3", 0.4234], ["S", "2b", "1/3", "2/3", 0.7835], ["S", "6c", 0.0957, 0.5734, 0.2683], ["S", "6c", 0.1104, 0.2556, 0.5837]], "relaxed_in": "r²SCAN", "starting_structure": "a calculated one from the Materials Project"}, "ground_state": {"method": "r²SCAN", "program": "dft", "energy_above_hull_meV_per_atom": 46, "magnetic_order": "antiferromagnetic", "kind_of_order_is_decided_in_this_method": false}, "notes_on_the_results": {"notes": ["The longitudinal e is largest in size along c, at −1.04 C/m². Of that, −0.04 comes from the electrons with the atoms held, and −1.00 from the atoms' shifts, to which the vibration at 172 cm⁻¹ (52% S and 43% Gd, by kinetic energy) gives −0.60.", "A plate's most nearly longitudinal thickness vibration has a coupling k² of up to 7.1%, with the plate's normal along c. Along it, the static permittivity with the cell held is 16.9, and the stiffness against stretching is 94 GPa. A shear thickness vibration's k² is up to 3.0%, with the normal along any direction 33° from c. Its motion is along (x, y, z) = (0.81, −0.01, −0.58) if the normal lies between x and z, with an e of 0.36 C/m² in size and a stiffness at zero field of 28.9 GPa. The static permittivity along that normal is 16.8.", "In a film that its substrate holds in the plane, the transverse coefficient e₃₁,f, which is the charge on its faces for a stretch in the plane, is up to 0.45 C/m² in size, with the film's normal along any direction 56° from c. With that normal, e₃₁,f is −0.45 C/m² for a stretch along (x, y, z) = (−0.56, −0.11, 0.82) if the normal lies between x and z, against −0.01 for one across that. Of the −0.45, −0.03 comes from the electrons with the atoms held, and −0.42 from the atoms' shifts, to which the vibration at 172 cm⁻¹ (52% S and 43% Gd, by kinetic energy) gives −0.23. The harvesting figure e₃₁,f²/ε is up to 1.4 GPa, with the normal along any direction 56° from c, where the film's relative permittivity is 16.9.", "In size, the largest longitudinal d is 13.6 pC/N, along c. The largest voltage coefficient g of a plate with electrodes on its faces, which is d over the free crystal's permittivity, both along its normal, is 83.4 mV m/N, along c. The largest shear coefficient of any cut is 12.9 pC/N in size, with the field along any direction 35° from c, and the shear in a plane that contains the field. The hydrostatic coefficient, which is the polarisation that an equal pressure on all sides gives, is 8.0 pC/N in size. For a field along the polar axis, in whichever sense gives the larger result, the least of the three principal strain coefficients is −2.8 pC/N.", "For comparison, the crystal was relaxed again and calculated wholly in PBEsol. Its volume there is 4.6% smaller. Its gap on the k-mesh is then 1.49 eV. That gives a largest longitudinal e of 1.16 C/m² and d of 21.9 pC/N. That relaxation, and any run in PBEsol with phonons or Berry phases, count in this record's times, but not in its values.", "The remaining notes are on the crystal's structure and ground state.", "The magnetic order is undecided, since the lowest states are too close to rank with confidence."]}, "run_times": {"this_property": ["r²SCAN finite-difference Γ-point phonons with their ground state (24 atoms, 45 k-points, spin-polarised): 62 min on 16 vCPUs (AMD EPYC).", "r²SCAN single point with Berry-phase polarisation, 82 runs (24 atoms, spin-polarised): from 28 s to 56 s (both of those: 45 k-points) on 16 vCPUs (AMD EPYC), summing to 57 min.", "HSE06 single point (24 atoms, 12 k-points, spin-polarised): 95 s on 16 vCPUs (AMD EPYC).", "HSE06 DFPT permittivity and Born charges with their ground state (24 atoms, 12 k-points, further k-points of its own for the field's response, spin-polarised): 22 min on 32 vCPUs (AMD EPYC).", "PBEsol single point, 2 runs (24 atoms, spin-polarised): 23 s (36 k-points) and 52 s (80 k-points) on 16 vCPUs (AMD EPYC).", "PBEsol relaxation (24 atoms, 36 k-points, spin-polarised, 7 steps): 51 s on 16 vCPUs (AMD EPYC).", "PBEsol single point with band energies, 2 runs (24 atoms, 80 k-points, spin-polarised): 96 s (bands at 82 k-points) and 98 s (bands at 109 k-points) on 16 vCPUs (AMD EPYC).", "PBEsol DFPT Γ-point phonons, permittivity and Born charges with their ground state (24 atoms, 48 k-points, further k-points of its own for the field's response, spin-polarised): 16 min on 16 vCPUs (AMD EPYC).", "PBEsol single point with Berry-phase polarisation, 9 runs (24 atoms, 96 k-points, spin-polarised): 54 to 72 s each on 16 vCPUs (AMD EPYC), summing to 9.2 min.", "Together these used 52 vCPU-hours."]}}